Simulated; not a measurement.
{"formula": "Sc2MoMn", "space_group": "P4mm", "property": "electric field gradients and quadrupole couplings", "method": {"name": "r²SCAN", "program": "dft", "known_error": "In our tests on 74 crystals, none a known magnet or with a U, 83 quadrupole couplings lay typically 10% from the measured ones, but small ones can be far off, and in four salts with nearly degenerate d orbitals Fe's Mössbauer splittings were mostly 1.6 to 3 times too large."}, "notes": ["The gradients are for atoms at rest. Vzz is the tensor's principal value of largest size. A coupling is the size of eQVzz/h, for the isotope's tabulated quadrupole moment Q (Stone, IAEA, INDC(NDS)-0833, 2021). A site's number counts its element's sites in the structure's order.", "The gradients are those of the magnetic state, whose order, uneven filling of the orbitals or slight distortion can give a site a gradient or an asymmetry that the structure's symmetry forbids. Where it makes a site's atoms differ, the largest is given. An NQR line leaves out the hyperfine field of that order, which would split it.", "The remaining notes are on the crystal's structure and ground state.", "r²SCAN can give a metal moments that are too large, or that the real one lacks, and can choose the wrong order."], "caution": "Some of these results are doubtful; see the notes after them.", "structure": {"cell": {"a": 3.152, "c": 7.799}, "sites": [["Sc", "1a", 0, 0, 0], ["Sc", "1b", 0.5, 0.5, 0.3536], ["Mo", "1a", 0, 0, 0.5907], ["Mn", "1b", 0.5, 0.5, 0.7557]], "relaxed_in": "r²SCAN", "starting_structure": "a calculated one from the Alexandria database"}, "values": {"sites": {"Sc1": {"Vzz_1e21_V_per_m2": -1.19, "asymmetry": 0.0, "Vzz_axis": "along c (towards a neighbouring Mo)", "isotope": "45Sc", "quadrupole_coupling_size_MHz": 6.33, "highest_NQR_line_MHz": 1.36}, "Sc2": {"Vzz_1e21_V_per_m2": -1.11, "asymmetry": 0.0, "Vzz_axis": "along c (towards a neighbouring Mn)", "isotope": "45Sc", "quadrupole_coupling_size_MHz": 5.91, "highest_NQR_line_MHz": 1.27}, "Mo": {"Vzz_1e21_V_per_m2": 7.45, "asymmetry": 0.0, "isotope": "95Mo", "quadrupole_coupling_size_MHz": 3.96, "highest_NQR_line_MHz": 1.19}, "Mn": {"Vzz_1e21_V_per_m2": -0.98, "asymmetry": 0.0, "isotope": "55Mn", "quadrupole_coupling_size_MHz": 7.81, "highest_NQR_line_MHz": 2.34}}}, "ground_state": {"method": "r²SCAN", "program": "dft", "energy_above_hull_meV_per_atom": 162, "magnetic_order": "ferrimagnetic"}, "notes_on_the_results": {"notes": ["At Mo and Mn, a coarser mesh of k-points may change the gradient by up to a quarter, or by 0.04 × 10²¹ V/m² where it is small."]}, "run_times": {"this_property": ["r²SCAN single point with electric field gradients, 2 runs (4 atoms, spin-polarised): 48 s (5,054 k-points) and 2.4 min (12,500 k-points) on 16 vCPUs."]}}